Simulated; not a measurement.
{"formula": "K2NaLiO2", "space_group": "Ibam", "property": "refractive index and optical absorption", "method": {"name": "r²SCAN by independent particles, moved to HSE06's gap, without excitons, local fields, phonons or spin–orbit coupling", "program": "dft", "known_error": "In our tests on 54 crystals with direct gaps over 1.2 eV, it missed the refractive index measured below the gap by 3% on average, while Abbe numbers were about a quarter too high, and absorption near the edge was often only half the measured."}, "notes": ["The onsets rest on HSE06's gap, which is too narrow in such oxides, and leave out excitons, which lower a real edge and so take back some of that error: little of it in MgO, and more than all of it in cubic Li₂O.", "The remaining notes are on the crystal's structure and ground state.", "The gap in r²SCAN is typically 20 to 30% too narrow, by our tests."], "structure": {"cell": {"a": 5.483, "b": 12.019, "c": 5.309}, "sites": [["K", "8j", 0.2264, 0.3233, 0], ["Na", "4a", 0, 0, 0.25], ["Li", "4b", 0.5, 0, 0.25], ["O", "8j", 0.2202, 0.5926, 0]], "relaxed_in": "r²SCAN", "starting_structure": "a calculated one from the Alexandria database"}, "values": {"refractive_index_at_long_wavelengths": 1.68, "electronic_permittivity": 2.83, "refractive_index_at_589_nm": 1.71, "refractive_index_at_589_nm_by_polarisation": {"along a": 1.72, "along b": 1.73, "along c": 1.7}, "birefringence_at_long_wavelengths": 0.025, "birefringence_at_589_nm": 0.028, "abbe_number": 30, "onset_of_direct_absorption_at_1_per_μm_eV": 4.37, "onset_above_band_gap_eV": 0.1, "onset_of_direct_absorption_at_10_per_μm_eV": 5.02, "direct_absorption_at_589_nm_per_μm": 0, "efficiency_of_an_ideal_solar_cell_0.5_μm_thick_by_direct_absorption_percent": 0.0}, "ground_state": {"method": "r²SCAN", "program": "dft", "energy_above_hull_meV_per_atom": 32, "magnetic_order": "none"}, "notes_on_the_results": {"notes": ["Every transition is moved up by 0.82 eV, which makes the least direct gap 4.35 eV, as in HSE06. The band gap in HSE06 is 4.27 eV, and without phonons nothing is absorbed between the two.", "The transition across r²SCAN's least direct gap, at Γ, is allowed: its Kane energy 2|p|²/m is 3.00 eV, as a mean over polarisations (4.9 along a, 0.00 along b and 4.1 along c). That is summed over the 2 transitions within about 0.03 eV of the lowest.", "Some polarisation reaches 1 per μm at 4.35 eV, and at 4.53 eV all of them do, a spread of 0.17 eV. By axis, it is first reached at 4.36 eV along a, 4.53 eV along b and 4.35 eV along c.", "Up to 11 eV, the mean ε₂, smoothed by 0.1 eV, has peaks of 2.3 at 6.8 eV, 3.8 at 7.9 eV and 3.2 at 9.1 eV."]}, "run_times": {"this_property": ["HSE06 single point with band energies (12 atoms, 32 k-points, bands at 4 k-points): 11 s on 16 vCPUs (Intel Xeon).", "r²SCAN single point with independent-particle optics (12 atoms, 96 k-points, 48-point k-mesh for the optics, 80 bands, k·p interpolation between the k-points): 50 s on 4 vCPUs (Intel Xeon).", "r²SCAN single point with independent-particle optics (12 atoms, 96 k-points, 1 k-point for the optics, 22 empty bands): 17 s on 4 vCPUs (Intel Xeon).", "Together these used 7.4 vCPU-minutes."]}}